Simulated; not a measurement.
{"formula": "Ba3AlS4Br", "space_group": "Pnma", "property": "electric field gradients and quadrupole couplings", "method": {"name": "r²SCAN+rVV10", "program": "dft", "known_error": "In our tests on 74 crystals, 83 quadrupole couplings of various elements lay typically 10% from the measured ones, and within 25% four times in five, though small ones can be far off."}, "notes": ["The gradients are for atoms at rest. Vzz is the tensor's principal value of largest size. A coupling is the size of eQVzz/h, for the isotope's tabulated quadrupole moment Q (Stone, IAEA, INDC(NDS)-0833, 2021). A site's number counts its element's sites in the structure's order.", "The remaining notes are on the crystal's structure and ground state.", "The gap in r²SCAN+rVV10 is typically 20 to 30% too narrow, by our tests."], "caution": "Some of these results are doubtful; see the notes after them.", "values": {"sites": {"Ba1": {"Vzz_1e21_V_per_m2": 5.29, "asymmetry": 0.25, "isotope": "137Ba", "quadrupole_coupling_size_MHz": 30.2, "highest_NQR_line_MHz": 15.2}, "Ba2": {"Vzz_1e21_V_per_m2": 5.54, "asymmetry": 0.41, "isotope": "137Ba", "quadrupole_coupling_size_MHz": 31.6, "highest_NQR_line_MHz": 16.2}, "Al": {"Vzz_1e21_V_per_m2": -1.0, "asymmetry": 0.19, "isotope": "27Al", "quadrupole_coupling_size_MHz": 3.54, "highest_NQR_line_MHz": 1.06}, "S1": {"Vzz_1e21_V_per_m2": 2.2, "asymmetry": 0.23, "isotope": "33S", "quadrupole_coupling_size_MHz": 3.69, "highest_NQR_line_MHz": 1.86}, "S2": {"Vzz_1e21_V_per_m2": 3.11, "asymmetry": 0.03, "isotope": "33S", "quadrupole_coupling_size_MHz": 5.22, "highest_NQR_line_MHz": 2.61}, "S3": {"Vzz_1e21_V_per_m2": 3.04, "asymmetry": 0.36, "isotope": "33S", "quadrupole_coupling_size_MHz": 5.11, "highest_NQR_line_MHz": 2.61}, "Br": {"Vzz_1e21_V_per_m2": 4.5, "asymmetry": 0.85, "Vzz_axis": "along b", "isotope": "79Br", "quadrupole_coupling_size_MHz": 33.6, "highest_NQR_line_MHz": 18.7}}}, "structure": {"cell": {"a": 12.35, "b": 9.621, "c": 8.473}, "sites": [["Ba", "4c", 0.0261, 0.25, 0.0864], ["Ba", "8d", 0.164, 0.0213, 0.5897], ["Al", "4c", 0.3945, 0.25, 0.8102], ["S", "4c", 0.2167, 0.25, 0.8621], ["S", "4c", 0.4915, 0.25, 0.0338], ["S", "8d", 0.0714, 0.5514, 0.1881], ["Br", "4c", 0.2673, 0.25, 0.33]], "relaxed_in": "r²SCAN+rVV10", "starting_structure": "a measured one from the Crystallography Open Database"}, "ground_state": {"method": "r²SCAN+rVV10", "program": "dft", "energy_above_hull_meV_per_atom": 0, "magnetic_order": "none"}, "notes_on_the_results": {"notes": ["By Löwdin's projections, Br's p orbital along the axis of Vzz holds 1.78 electrons, and the two across it 1.80 each on average. These counts move charge from anions to cations, so they compare only between sites with like neighbours, and to about 0.03 electron. In our tests an imbalance of under 0.2 electron followed the gradient poorly.", "Where the asymmetry is near 1, Vzz's sign and axis say little."]}, "run_times": {"this_property": ["r²SCAN+rVV10 single point with electric field gradients (36 atoms, 54 k-points): 21 s on 16 vCPUs (AMD EPYC).", "r²SCAN+rVV10 single point (36 atoms, 54 k-points): 40 s on 16 vCPUs (AMD EPYC).", "Together these used 16 vCPU-minutes."]}}